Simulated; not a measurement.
{"property": "local vibrational modes of a defect", "host": "bulk hexagonal BN", "formula": "BN", "defect": "Mg on a site of B paired with N on a site of B", "symbol": "Mg_B–N_B", "charge": "+1", "space_group_of_the_host": "P6_3/mmc", "series": ["Local modes of N on a site of B paired with another defect, in bulk hexagonal BN", "Local modes of Mg_B–N_B in bulk hexagonal BN, by charge", "Local modes of Mg_B–N_B(+1) across hosts"], "method": "Every value is calculated by DFT, and not measured, in the plane-wave PAW program VASP 6.6.1, and is in the meta-GGA r²SCAN unless it's under another method's name. The cell has 96 sites, on the measured lattice (Wyckoff, Crystal Structures, volume 1, 1963), with one mean-value k-point, a cutoff of 500 eV and the PAW files B_GW, Mg and N_GW_new. Its charge has a uniform background, and its forces no correction for that. Each run began with a rough one in PBEsol, from neutral atoms, whose mismatch in charge can set off a BRMIX warning there. The form and spin that it starts from were the lowest at this charge in HSE06, in a search of many sites, shapes and spins in our DFT code, on an earlier build, in which this charge is stable for some Fermi levels. That leaves out states whose carrier spreads into the host's bands. Such a search misses a lower form in about 4% of cases. r²SCAN relaxed that start, and moved the light atom (N#1) by ±0.02 Å along three axes. The other force constants began as the perfect supercell's in r²SCAN, with guessed springs for new bonds. Those that a local mode needs were then calculated, by further moves along it, until at least 95% of it lay along calculated moves. That analysis is by our own code. To compare methods, the screened hybrid HSE06 and the GGAs PBEsol and RPBE were each set to relax the defect in that cell, and to move one light atom there along its stiffest axis. All keep that one lattice. Each method's own would change its values. There is no dispersion term, spin–orbit coupling, temperature or zero-point expansion of the lattice.", "lab_check": "For modes of heavier atoms, r²SCAN passed a check against 45 measured lines in semiconductors, with none in an oxide. It found no mode for one. Its harmonic values of the rest were 2.0% off on average and 9% at worst, and its changes between defects in one host were 8% off, with the right sign in 269 of the 270 that were over 3%. HSE06 was about 2% off, and PBEsol and RPBE 3 to 4% too low. Over both H and heavier atoms, 45 isotope shifts were 4.6% off. Most of the measured lines were read in abstracts, reviews and tables, and no mode in a gap of the host's bands was among them.", "known_error": "In 95 defects in oxides, nitrides and other crystals with wide gaps, a cell of about twice this size changed local modes by 0.5% on average and 2.6% at most, but for one that relaxed otherwise. A 2×2×2 k-mesh changed those of about 120 defects by 0.2% on average and 3% at most. Harder PAW files at 950 eV changed 115 defects' modes by 0.5% on average and 7% at most. Moving every atom changed three defects' by at most 0.2%. A mode near a band's edge can count as local in one cell and not in another, and one can be missed if it's weakly localised, above all in a gap, or if it lies mostly on a displaced neighbour. Under 1,000 cm⁻¹ HSE06's values, which come from its forces, are now and then rough. ", "definitions": "A local mode here lies outside the perfect crystal's phonon bands (over 1% above their top, or in a gap and 2.5% clear of them), and has at least 30% of its kinetic energy on the light atoms and their neighbours. The defect's other atoms may have modes of their own, which are given apart, and only where they were calculated and lie over 2% above the bands. The point group is that of the atoms within about 3 Å of the defect, to 0.05 Å. Modes that it makes degenerate are given as one, at their mean, since the cell's shape and its k-points can split them, and can lower the point group too. Wavenumbers are harmonic unless they're called anharmonic, and are for each element's commonest isotope. Whether a mode shows in infrared absorption or Raman scattering isn't calculated. A light atom's force constants and own wavenumbers are with every other atom held, along its three principal axes, and aren't lines of a spectrum. Its quartiles are those of the wavenumbers among which its kinetic energy along that axis is shared once all atoms move. Inside the host's bands these are rough, since they rest mostly on the perfect crystal's force constants, and are no sharp lines. A small v is a vacancy.", "structure_in_r²SCAN": {"shape": "One Mg lies between the sites, with 4 N at 1.88 to 2.16 Å. One N lies on a 3-fold site of B, with 3 N at 1.27 to 1.38 Å. A 3-fold site of B is empty, 1.19 Å from the Mg and 2.55 Å from the N. Those two atoms are 2.86 Å apart.", "point_group": "C1", "atoms_Å": {"N#1": "0.000 0.000 0.000", "N#2": "1.077 -0.662 0.143", "N#3": "-1.198 -0.654 -0.125", "N#4": "0.029 1.376 -0.009", "Mg#5": "2.622 0.130 1.141"}, "largest_force_left_eV/Å": 0.005}, "electrons_in_r²SCAN": {"net_spin_μB": 0, "least_gap_within_one_spin_at_the_k_point_eV": 0.94, "energies_of_other_net_spins_above_it_unrelaxed_eV": {"2 μB": 1.47}}, "top_of_the_host's_phonon_bands_in_r²SCAN": "1541 cm⁻¹, from the force constants of a perfect cell of 168 sites. Those lack the long-range field of the longest longitudinal optical waves, which may lie higher, or in a gap. Without that field a gap among the optical bands can also close, and a mode in it then isn't listed.", "local_modes": "In r²SCAN none was found about N#1, whose motion is shared among the host's own modes, or only weakly localised.", "light_atoms_in_r²SCAN": [{"atom": "N#1", "neighbours_Å": {"N#2": 1.273, "N#3": 1.37, "N#4": 1.377}, "principal_axes": [{"axis": "-0.81 0.58 -0.09", "force_constant_eV/Å²": 72.6, "own_wavenumber_cm⁻¹": 1188, "quartiles_cm⁻¹": [660, 1340, 1480]}, {"axis": "0.58 0.81 0.09", "force_constant_eV/Å²": 53.3, "own_wavenumber_cm⁻¹": 1018, "quartiles_cm⁻¹": [690, 1130, 1160]}, {"axis": "-0.13 -0.02 0.99", "force_constant_eV/Å²": 19.1, "own_wavenumber_cm⁻¹": 609, "quartiles_cm⁻¹": [610, 670, 690]}]}], "own_wavenumber_of_N#1_along_its_stiffest_axis": {"by_method_cm⁻¹": {"r²SCAN": 1188, "HSE06": 1235, "PBEsol": 1181, "RPBE": 1167}, "methods'_range_as_%_of_their_mean": 5.7}, "bonds_by_method_Å": {"N#1–N#2": {"r²SCAN": 1.273, "HSE06": 1.263, "PBEsol": 1.278, "RPBE": 1.282}}, "host_crystal": {"primitive_cell_Å": ["2.5040 0.0000 0.0000", "-1.2520 2.1685 0.0000", "0.0000 0.0000 6.6610"], "supercell_matrices": {"96 sites": [[3, 0, 1], [-3, 0, 1], [-2, -4, -1]]}}, "run_times": ["r²SCAN relaxation, force constants and local modes, in VASP, in the small cell (96 atoms): 1,646 s on 16 vCPUs (AMD EPYC).", "HSE06 relaxation and displacements, in VASP, in the small cell (96 atoms): 1,935 s on 16 vCPUs (Intel Xeon).", "PBEsol relaxation and displacements, in VASP, in the small cell (96 atoms): 315 s on 16 vCPUs (Intel Xeon).", "RPBE relaxation and displacements, in VASP, in the small cell (96 atoms): 345 s on 16 vCPUs (Intel Xeon).", "r²SCAN single point at another spin, in VASP, in the small cell (96 atoms): 161 s on 16 vCPUs (AMD EPYC)."]}